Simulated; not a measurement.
{"formula": "RbFe2AuBr8", "space_group": "P-1", "property": "band gap", "method": {"name": "HSE06, without phonons or spin–orbit coupling, but for the values that name the coupling", "program": "dft", "known_error": "In our tests on 44 magnetic insulators of 3d metals, HSE06 missed the measured gap, mostly an edge of absorption, by 0.7 eV on average, and was usually too wide."}, "notes": ["Those differ slightly, which adds to the error of any difference between the runs, and can by itself fail a check.", "Whether the gap is direct is judged in the zone of the magnetic cell, which is twice as large as the crystal's primitive cell and folds its bands.", "That is with the moments along c, and is only an estimate, since a magnet's band edges may be other states in the two methods.", "The remaining notes are on the crystal's structure and ground state.", "r²SCAN+U+rVV10 can choose the wrong magnetic order, or give one to a crystal that really has none."], "structure": {"cell": {"a": 6.737, "b": 6.787, "c": 9.86, "alpha": 76.23, "beta": 78.42, "gamma": 60.56}, "sites": [["Rb", "1a", 0, 0, 0], ["Fe", "2i", 0.3087, 0.2393, 0.2443], ["Au", "1h", 0.5, 0.5, 0.5], ["Br", "2i", 0.0246, 0.797, 0.6843], ["Br", "2i", 0.2488, 0.5783, 0.3252], ["Br", "2i", 0.3393, 0.3342, 0.9986], ["Br", "2i", 0.3655, 0.0908, 0.6819]], "relaxed_in": "r²SCAN+U+rVV10 (U = 2.5 eV on Fe)", "starting_structure": "a calculated one from the Alexandria database"}, "values": {"band_gap_eV": 2.34, "gap_type": "indirect", "least_direct_gap_eV": 2.43, "band_gap_with_spin_orbit_eV": 2.22, "sizes_of_the_largest_moments_within_atomic_spheres_μB": {"Fe": 3.9, "Br": 0.15}}, "ground_state": {"method": "r²SCAN+U+rVV10", "program": "dft", "energy_above_hull_meV_per_atom": 88, "band_gap_eV": 1.56, "band_gap_with_spin_orbit_eV": 1.43, "magnetic_order": "antiferromagnetic"}, "notes_on_the_results": {"notes": ["The gap with spin–orbit coupling is HSE06's, less the 0.12 eV that the coupling takes from the gap in r²SCAN+U+rVV10 on this structure.", "The remaining notes are on the crystal's structure and ground state.", "The crystal's relaxation began in space group C2/m with 12 atoms in the primitive cell, and didn't keep that symmetry."]}, "run_times": {"this_property": ["HSE06 single point with band energies (24 atoms, 12 k-points, bands at 7 k-points, spin-polarised): 3.7 min on 32 vCPUs (Intel Xeon).", "PBEsol+U single point (24 atoms, 6 k-points, spin-polarised): 23 s on 4 vCPUs (Intel Xeon).", "PBEsol+U single point (24 atoms, 6 k-points, spin-polarised): 7 s on 16 vCPUs (Intel Xeon).", "HSE06 single point with band energies, 2 runs (24 atoms, 12 k-points, bands at 7 k-points, spin-polarised): 11 to 20 min each on 32 vCPUs (Intel Xeon).", "PBEsol+U search for the lowest filling of the orbitals (24 atoms, 6 k-points, spin-polarised, light settings): 22 s on 4 vCPUs (Intel Xeon).", "Together these used 19 vCPU-hours."]}}